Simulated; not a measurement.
{"formula": "MnPaNpO6", "space_group": "P2_1/c", "property": "magnetic ground state among collinear orders", "method": {"name": "r²SCAN+U (U = 1.7 eV on Mn and 1 eV on Np)", "program": "dft", "known_error": "On oxides and halides with a U in our tests, it told rightly whether a magnet has a net moment or is an antiferromagnet in 158 of 184, missed measured ordered moments by 0.3 μB on average, and gave an order to 10 of 11 that really have none."}, "notes": ["The moments are spins alone, and a site's is that within a sphere whose radius is about 0.4 of its atom's shortest bond.", "A label such as O6 counts that element's sites, in the structure's order.", "The values with spin–orbit coupling rest on a further run, with no atom moved and the spins started along c. All the others leave it out. A small change in an actinide's spin doesn't show that the coupling matters little.", "Few compounds of Pa have been made, so a missing competing phase is likelier than usual.", "The moments on neptunium are the spins alone, without the orbital moment, which opposes the spin and is usually as large or larger. The real moments on neptunium, and their order, may be quite different, or they may vanish.", "In our tests on oxides, the gap in r²SCAN with a U missed measured ones by 0.5 eV on average, and was about as often too wide as too narrow."], "caution": "Some of these results are doubtful; see the notes after them.", "values": {"magnetic_order": "antiferromagnetic", "kind_of_order_is_decided_in_this_method": false, "net_moment_μB_per_formula_unit": 0.0, "site_moments_μB": {"Mn": [3.98, -3.98], "Np": [1.84, -1.84], "O6": [0.08, -0.08], "O3": [0.08, -0.08]}, "with_spin_orbit": {"sizes_of_spin_moments_μB": {"Mn": 3.98, "Np": 1.69}}, "without_it_on_the_same_k_points": {"sizes_of_spin_moments_μB": {"Mn": 3.98, "Np": 1.84}}}, "structure": {"cell": {"a": 5.837, "b": 10.45, "c": 8.463, "beta": 101.12}, "sites": [["Mn", "4e", 0.1811, 0.2456, 0.4788], ["Pa", "4e", 0.2671, 0.5748, 0.3475], ["Np", "4e", 0.2875, 0.5807, 0.8477], ["O", "4e", 0.0827, 0.0946, 0.8516], ["O", "4e", 0.0854, 0.7449, 0.4022], ["O", "4e", 0.0965, 0.0813, 0.3507], ["O", "4e", 0.3887, 0.5488, 0.1134], ["O", "4e", 0.3922, 0.5418, 0.6088], ["O", "4e", 0.4946, 0.24, 0.6378]], "relaxed_in": "r²SCAN+U (U = 1.7 eV on Mn and 1 eV on Np)", "starting_structure": "a calculated one from the Alexandria database"}, "ground_state": {"method": "r²SCAN+U", "program": "dft", "energy_above_hull_meV_per_atom": 123}, "notes_on_the_results": {"notes": ["The lowest orders lie so close that the rougher and the final runs rank them differently, so the kind of order isn't decided.", "By their coarse meshes of k-points, the list's energies can be several meV off.", "The runs in the list of orders had another structure, spin state or filling of the orbitals than the ground state, so their energies don't measure the coupling of its spins.", "The crystal's relaxation began in space group P-31c with 18 atoms in the primitive cell, and didn't keep that symmetry.", "Spins are parallel out to 3.68 Å, and opposed in all of the Mn–Np pairs at 3.76 Å and in all at 3.94 Å.", "This is the lowest state found from 17 collinear starts. The list's distances and energies, per Mn or Np atom, are from rougher runs with fewer k-points, on one structure from earlier in the search, far from the final one. With the two compared states relaxed and with the full k-points, this state lies 1.1 meV per Mn or Np atom below parallel spins. The list leaves out further states, from +71 up.", "This order ends lower than in the list, after a relaxation that strains the crystal by up to 11.6% and shifts atoms by up to 1.86 Å.", "Parallel spins gain 763 meV per Mn or Np atom by a distortion that changes the crystal's symmetry, to which an opposed order led, and the comparison allows for that. Much of that gain may come from another filling of the f orbitals, and not from the atoms' moves.", "The electrons with a U may settle in several states, and this is the lowest that a search found in this cell. The orbitals with a U have less symmetry than the starting structure, and the atoms were free to follow. An order of f orbitals can distort a crystal far more here than it really does."]}}